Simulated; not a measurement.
{"formula": "RbBa3SbO6", "space_group": "R-3c", "property": "relaxed structure and formation energy", "method": {"name": "r²SCAN", "program": "dft", "known_error": "On oxides and halides in our tests, it missed measured formation enthalpies by 0.07 eV per atom and volumes by 1% on average. Its competing phases and elements may have used any of our builds. Put on one zero, their energies agreed within 0.13 meV per atom in nine of ten, but about one magnetic run in fifty ended in another state."}, "notes": ["A learned potential took the relaxation's first steps, and DFT finished it. No distortion of lower symmetry was looked for, except any that an order of spins or orbitals brings, so the crystal may be unstable against one.", "The values with spin–orbit coupling rest on a further run, with no atom moved. All the others leave it out.", "The hull is built from a list of measured and predicted phases of these elements, in the same method. Most of those were relaxed by a learned potential and then loosely by DFT, which in a few left the potential's cell as it was.", "The formation energy is relative to bcc Rb, bcc Ba, rhombohedral Sb and O₂ molecules.", "Our list of phases has no other structure of this formula, so none was compared.", "The gap in r²SCAN is typically 20 to 30% too narrow, by our tests."], "structure": {"cell": {"a": 10.171, "c": 13.217}, "sites": [["Rb", "6a", 0, 0, 0.25], ["Ba", "18e", 0.3572, 0, 0.25], ["Sb", "6b", 0, 0, 0], ["O", "36f", 0.0197, 0.1745, 0.4134]], "relaxed_in": "r²SCAN", "before_relaxation": {"source": "a guess, made by putting other elements into another crystal's structure, and relaxing or resizing it with learned potentials", "space_group": "R-3c", "cell": {"a": 10.162, "c": 13.211}, "sites": [["Rb", "6a", 0, 0, 0.25], ["Ba", "18e", 0.3566, 0, 0.25], ["Sb", "6b", 0, 0, 0], ["O", "36f", 0.0206, 0.1752, 0.4136]]}}, "values": {"formation_energy_eV_per_atom": -2.419, "energy_above_hull_meV_per_atom": 0, "cohesive_energy_eV_per_atom": 4.82, "band_gap_eV": 3.27, "gap_is_direct": false, "least_direct_gap_eV": 3.29, "density_g_per_cm3": 6.02, "volume_Å3_per_atom": 17.94, "magnetic_order": "none", "formation_energy_with_spin_orbit_eV_per_atom": -2.416, "band_gap_with_spin_orbit_eV": 3.28, "least_direct_gap_with_spin_orbit_eV": 3.28, "dimensions_of_bonding": 3, "is_polar": false, "nearest_neighbours_Å": {"Sb–O": 2.04, "Rb–O": 2.74, "Ba–O": 2.76}, "neighbours": {"Rb": "6 O at 2.74 Å", "Ba": "8 O at 2.76 to 2.92 Å", "Sb": "6 O at 2.04 Å [SbO₆ octahedron]", "O": "1 Sb at 2.04 Å, 1 Rb at 2.74 Å and 4 Ba at 2.76 to 2.92 Å"}, "shortest_distances_of_other_pairs_Å": {"Rb–Sb": 3.3, "Ba–Sb": 3.46, "Rb–Ba": 3.63, "Ba–Ba": 3.95}, "lowest_mixture_of_other_formulas": [{"formula": "RbBa2SbO5", "space_group": "Immm", "share_of_atoms": 0.818, "formation_energy_eV_per_atom": -2.321, "structure_is_by_analogy": true}, {"formula": "BaO", "space_group": "Fm-3m", "share_of_atoms": 0.182, "formation_energy_eV_per_atom": -2.759, "structure_is_from": "the Materials Project"}], "energy_above_that_mixture_meV_per_atom": -18}, "notes_on_the_results": {"notes": ["Through its 8 O, Ba shares faces with 4 Ba and 2 Sb, edges with 4 Ba, and corners with 4 Ba and 2 Sb. Through its 6 O, Sb shares faces with 6 Ba, and corners with 6 Ba. That count leaves out Rb.", "The relaxed crystal is itself among the listed phases, one built by analogy with a form of NaBa₃SbO₆.", "No moments survive from a start with parallel spins.", "The band gap is indirect, from the zone-boundary point k = (0, 0.5, 1) to Γ. The least direct gap lies at Γ. Here k is in the reciprocal axes of the conventional cell."]}, "run_times": {"relaxation_and_ground_state": ["The learned potential PET-MAD, first guess at the structure, which DFT may not use (22 atoms): 12 s on 4 vCPUs (Intel Xeon).", "r²SCAN single point, 3 runs (22 atoms): from 19 s (3×3×3 k-mesh, spin-polarised) to 26 s (108 k-points) on 4 vCPUs (Intel Xeon), summing to 67 s.", "r²SCAN relaxation (22 atoms, 3×3×3 k-mesh, 5 steps): 34 s on 4 vCPUs (Intel Xeon).", "r²SCAN single point with band energies (22 atoms, 3×3×3 k-mesh, bands at 23 k-points): 5 s on 16 vCPUs (AMD EPYC).", "r²SCAN single point with band energies (22 atoms, 3×3×3 k-mesh, bands at 19 k-points): 47 s on 4 vCPUs (Intel Xeon).", "r²SCAN+SOC single point with band energies (22 atoms, 3×3×3 k-mesh, bands at 9 k-points): 9 s on 16 vCPUs (AMD EPYC).", "Together these used 14 vCPU-minutes."]}}